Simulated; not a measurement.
{"material": "amorphous Sr₀.₇Al₀.₃O₀.₉₉N₀.₁₁ on Ge", "family": "amorphous insulators on silicon, germanium and other cubic channels", "design": {"channel": "Ge", "host": "Sr", "guest": "Al", "share": 0.3, "nitrogen": 0.1}, "what": "one periodic stack of amorphous Sr₀.₇Al₀.₃O₀.₉₉N₀.₁₁ and Ge(001), with two interfaces", "formula": "Al19Sr45Ge88N9O76", "method": "A stack is periodic, with two abrupt interfaces on Ge(001), and has no native oxide, interlayer, hydrogen or fixed charge. The insulator has just enough extra anions to take the electrons of the faces' cut bonds. The insulator was melted and quenched between the faces by the learned potential PET-MAD, with every mass set to 25 u, under restraints that keep the channel whole, its back bonds free of anions, the anions apart and the film unpolarised. Then r²SCAN relaxed it for up to about eight steps at one k-point, with the channel's inner planes held, and lined up the two sides by the potentials at their atoms. The insulator's edges are medians over 6 cells of the glass alone, which PET-MAD quenched and r²SCAN relaxed. They are from PBE0 with 1/ε∞ of exact exchange, in one snapshot of PET-MAD's zero-point and 300 K vibrations. The channel's edges are HSE06's at r²SCAN's lattice, with the valence edge raised as spin–orbit coupling raises r²SCAN's. The code is our DFT code, but for the channel's lattice and spin–orbit shift and the glass's ε∞, which are VASP's.", "check_against_measurements": {"summary": "This method failed its check, against internal photoemission from one group on 12 channels and photoemission from seven groups on silicon. Between channels, a change in the insulator's conduction edge over the channel's valence edge was 0.68 eV off (root mean square), where 0.5 was allowed and predicting no change gives 0.70. A change of insulator was 0.69 eV off for electrons, against 0.64, and 0.87 for holes, against 0.92. Without silica, both were about twice as far off as predicting no change. Against internal photoemission, the conduction edges of insulators other than silica lay 0.5 eV too low on silicon, on average, and 0.5 eV too high on germanium. Barriers for holes were 0.7 eV too high on average, and Al₂O₃'s and HfO₂'s on silicon 0.9 to 2.3 eV too high. Nine of the alloy channels weren't compared, SiGe among them. The channel's gap, which the barrier for electrons subtracts, is unchecked, as are the density, the permittivity and the bonds.", "properties": {}}, "caveats": ["The potential feels no long-range field, and it sets where the ions near the interface end up, and so the interface's dipole. Melting eight pairs again in r²SCAN moved their mean barriers by up to 0.7 eV, and the standard errors leave that out.", "A stack has a gap if r²SCAN gives it over 0.3 eV at its one k-point. The others are averaged in, and the mean is unsound if they are the majority.", "By our own rule, a cell is partly crystallised if its cations' strongest Bragg peak is over half a perfect crystal's. Glassy ones have 0.15 to 0.4 of it, and some lie between.", "The hybrid's gaps of these glasses can miss those of real films by about 2 eV either way. Silica's is 9.9 eV against a measured 8.9 (Afanas'ev and Stesmans, 2000)."], "this_stack": {"electron_barrier_ev": 2.452, "hole_barrier_ev": 0.965, "r2scan_gap_at_one_k_point_ev": 0.02}, "mean_of_all_stacks": {"electron_barrier_ev": 1.795, "hole_barrier_ev": 1.622, "percent_with_a_gap": 50.0}, "partly_crystallised": false, "strongest_bragg_peak_of_the_cations": 0.17, "mean_atom_of_the_channel_faces": {"bonds_to_insulator_anions": 1.875, "bonds_to_insulator_cations": 0.0, "bonds_along_the_face": 0.0, "share_with_under_four_bonds": 0.125}, "largest_force_left_ev_angstrom": 0.056, "quench_ps": 13.8, "structure_from_learned_potential": {"lattice_angstrom": [[11.361, 0.0, 0.0], [0.0, 11.361, 0.0], [0.0, 0.0, 36.012]], "sites_fractional": [["Ge", 0.0304, 0.0284, 0.3961], ["Ge", 0.2466, 0.2476, 0.4032], ["Ge", 0.9754, 0.4772, 0.399], ["Ge", 0.2677, 0.7626, 0.3913], ["Ge", 0.4827, 0.9876, 0.3874], ["Ge", 0.7567, 0.2641, 0.394], ["Ge", 0.5098, 0.5248, 0.4045], ["Ge", 0.7068, 0.7258, 0.3858], ["Ge", 0.1278, 0.3717, 0.3589], ["Ge", 0.3639, 0.1369, 0.3553], ["Ge", 0.1263, 0.8797, 0.3552], ["Ge", 0.3786, 0.6165, 0.3558], ["Ge", 0.6165, 0.3854, 0.3582], ["Ge", 0.8793, 0.1284, 0.3565], ["Ge", 0.6228, 0.8815, 0.349], ["Ge", 0.8728, 0.6191, 0.3571], ["Ge", 0.0021, 0.2528, 0.3167], ["Ge", 0.2503, 0.002, 0.3152], ["Ge", 0.9975, 0.7506, 0.3177], ["Ge", 0.2469, 0.4981, 0.3172], ["Ge", 0.5, 0.2538, 0.3173], ["Ge", 0.7574, 0.0062, 0.3152], ["Ge", 0.4963, 0.7449, 0.3145], ["Ge", 0.7466, 0.4977, 0.3162], ["Ge", 0.125, 0.125, 0.276], ["Ge", 0.375, 0.375, 0.276], ["Ge", 0.125, 0.625, 0.276], ["Ge", 0.375, 0.875, 0.276], ["Ge", 0.625, 0.125, 0.276], ["Ge", 0.875, 0.375, 0.276], ["Ge", 0.625, 0.625, 0.276], ["Ge", 0.875, 0.875, 0.276], ["Ge", 0.0, 0.0, 0.2366], ["Ge", 0.25, 0.25, 0.2366], ["Ge", 0.0, 0.5, 0.2366], ["Ge", 0.25, 0.75, 0.2366], ["Ge", 0.5, 0.0, 0.2366], ["Ge", 0.75, 0.25, 0.2366], ["Ge", 0.5, 0.5, 0.2366], ["Ge", 0.75, 0.75, 0.2366], ["Ge", 0.125, 0.375, 0.1972], ["Ge", 0.375, 0.125, 0.1972], ["Ge", 0.125, 0.875, 0.1972], ["Ge", 0.375, 0.625, 0.1972], ["Ge", 0.625, 0.375, 0.1972], ["Ge", 0.875, 0.125, 0.1972], ["Ge", 0.625, 0.875, 0.1972], ["Ge", 0.875, 0.625, 0.1972], ["Ge", 0.0, 0.25, 0.1577], ["Ge", 0.25, 0.0, 0.1577], ["Ge", 0.0, 0.75, 0.1577], ["Ge", 0.25, 0.5, 0.1577], ["Ge", 0.5, 0.25, 0.1577], ["Ge", 0.75, 0.0, 0.1577], ["Ge", 0.5, 0.75, 0.1577], ["Ge", 0.75, 0.5, 0.1577], ["Ge", 0.125, 0.125, 0.1183], ["Ge", 0.375, 0.375, 0.1183], ["Ge", 0.125, 0.625, 0.1183], ["Ge", 0.375, 0.875, 0.1183], ["Ge", 0.625, 0.125, 0.1183], ["Ge", 0.875, 0.375, 0.1183], ["Ge", 0.625, 0.625, 0.1183], ["Ge", 0.875, 0.875, 0.1183], ["Ge", 0.001, 0.9979, 0.0769], ["Ge", 0.2597, 0.2431, 0.078], ["Ge", 0.9968, 0.4979, 0.0778], ["Ge", 0.2486, 0.7556, 0.0791], ["Ge", 0.5058, 0.9921, 0.0755], ["Ge", 0.7571, 0.2466, 0.0789], ["Ge", 0.5037, 0.4963, 0.0777], ["Ge", 0.7554, 0.7485, 0.0783], ["Ge", 0.1289, 0.3694, 0.0416], ["Ge", 0.3878, 0.123, 0.0348], ["Ge", 0.123, 0.8705, 0.0363], ["Ge", 0.384, 0.6396, 0.0416], ["Ge", 0.6297, 0.3612, 0.039], ["Ge", 0.8818, 0.1285, 0.037], ["Ge", 0.642, 0.8684, 0.0346], ["Ge", 0.8677, 0.6195, 0.0368], ["Ge", 0.0319, 0.232, 0.9982], ["Ge", 0.244, 0.0059, 0.9977], ["Ge", 0.01, 0.7259, 0.9966], ["Ge", 0.2377, 0.524, 0.0096], ["Ge", 0.5318, 0.2331, 0.993], ["Ge", 0.7504, 0.0199, 0.9952], ["Ge", 0.533, 0.7211, 0.9953], ["Ge", 0.7287, 0.4989, 0.9967], ["O", 0.9294, 0.8027, 0.6695], ["O", 0.3036, 0.4498, 0.5779], ["O", 0.7133, 0.4198, 0.6005], ["O", 0.1919, 0.8662, 0.8892], ["Sr", 0.9091, 0.2876, 0.7679], ["N", 0.4885, 0.3071, 0.9523], ["O", 0.1276, 0.1412, 0.4146], ["O", 0.8002, 0.4875, 0.9549], ["O", 0.7937, 0.3762, 0.8202], ["O", 0.6256, 0.8291, 0.5156], ["O", 0.1879, 0.5799, 0.9024], ["Sr", 0.4397, 0.2839, 0.7524], ["Sr", 0.8012, 0.0025, 0.4713], ["O", 0.6504, 0.0444, 0.5635], ["N", 0.9397, 0.1441, 0.679], ["Sr", 0.5183, 0.4098, 0.5711], ["O", 0.3232, 0.8638, 0.7982], ["Sr", 0.5291, 0.7814, 0.6247], ["Sr", 0.248, 0.2367, 0.5655], ["Sr", 0.4664, 0.8248, 0.4616], ["N", 0.6751, 0.1628, 0.8636], ["O", 0.552, 0.3374, 0.8129], ["O", 0.26, 0.4531, 0.6592], ["Sr", 0.3965, 0.6323, 0.7826], ["Sr", 0.6156, 0.0081, 0.9123], ["Sr", 0.467, 0.9753, 0.6997], ["O", 0.5528, 0.0107, 0.4294], ["Al", 0.2132, 0.8244, 0.7621], ["Sr", 0.0878, 0.4855, 0.5627], ["Sr", 0.6626, 0.4849, 0.7705], ["O", 0.9736, 0.0938, 0.8725], ["O", 0.2202, 0.0694, 0.524], ["Sr", 0.7805, 0.9745, 0.653], ["Al", 0.6407, 0.6732, 0.5215], ["O", 0.6317, 0.1149, 0.978], ["O", 0.5926, 0.3586, 0.5067], ["Sr", 0.6239, 0.4577, 0.6639], ["Sr", 0.1172, 0.2811, 0.8501], ["O", 0.8292, 0.6197, 0.7534], ["O", 0.5943, 0.6613, 0.8069], ["Sr", 0.1512, 0.701, 0.8471], ["Al", 0.8758, 0.4808, 0.8497], ["O", 0.816, 0.9917, 0.9521], ["O", 0.7424, 0.6503, 0.5561], ["O", 0.3369, 0.5781, 0.8416], ["O", 0.6939, 0.0014, 0.7166], ["O", 0.4314, 0.9781, 0.8821], ["Sr", 0.5311, 0.8699, 0.8275], ["O", 0.7186, 0.8585, 0.8728], ["Sr", 0.3825, 0.6103, 0.695], ["O", 0.8834, 0.4521, 0.5438], ["Sr", 0.2105, 0.506, 0.47], ["O", 0.1526, 0.347, 0.5132], ["O", 0.707, 0.2145, 0.4368], ["Sr", 0.5689, 0.5143, 0.8562], ["Sr", 0.8419, 0.2404, 0.9068], ["Al", 0.8072, 0.5272, 0.5802], ["Sr", 0.7493, 0.7165, 0.9204], ["N", 0.4966, 0.0378, 0.7678], ["Sr", 0.8252, 0.8755, 0.5646], ["Al", 0.3083, 0.5048, 0.8831], ["O", 0.1074, 0.3521, 0.7809], ["O", 0.2472, 0.9616, 0.7382], ["Al", 0.655, 0.0299, 0.7641], ["O", 0.5209, 0.7785, 0.9509], ["Sr", 0.9074, 0.6341, 0.4994], ["Sr", 0.2609, 0.2629, 0.9395], ["O", 0.1326, 0.1125, 0.9816], ["O", 0.7822, 0.4002, 0.7187], ["Sr", 0.1047, 0.6719, 0.669], ["Sr", 0.1145, 0.8342, 0.4823], ["Al", 0.316, 0.5267, 0.62], ["O", 0.4698, 0.5524, 0.6273], ["Sr", 0.8006, 0.7238, 0.8176], ["Sr", 0.0916, 0.3383, 0.6836], ["O", 0.1268, 0.6377, 0.5173], ["O", 0.4845, 0.497, 0.7382], ["Al", 0.2927, 0.9785, 0.9022], ["Sr", 0.0294, 0.9908, 0.722], ["Sr", 0.1264, 0.003, 0.8283], ["Sr", 0.0092, 0.5097, 0.9321], ["O", 0.957, 0.3903, 0.8795], ["O", 0.9619, 0.7493, 0.9509], ["Al", 0.465, 0.4656, 0.9533], ["Sr", 0.7929, 0.2195, 0.5647], ["O", 0.4739, 0.027, 0.5021], ["Sr", 0.0595, 0.5737, 0.7663], ["Al", 0.5572, 0.9529, 0.5367], ["Sr", 0.5086, 0.2056, 0.4634], ["Al", 0.851, 0.5387, 0.7117], ["O", 0.2304, 0.7126, 0.435], ["O", 0.7161, 0.9057, 0.7871], ["O", 0.6907, 0.5813, 0.4837], ["O", 0.5602, 0.0095, 0.6397], ["O", 0.4397, 0.5374, 0.9111], ["Sr", 0.8056, 0.3611, 0.4824], ["Sr", 0.6965, 0.7762, 0.726], ["Al", 0.1723, 0.2135, 0.7665], ["O", 0.5161, 0.7768, 0.6908], ["Sr", 0.3568, 0.2578, 0.6582], ["O", 0.9072, 0.8436, 0.5051], ["Sr", 0.078, 0.1719, 0.4874], ["O", 0.0402, 0.1227, 0.7722], ["Sr", 0.8131, 0.0188, 0.8368], ["O", 0.3713, 0.881, 0.4022], ["N", 0.4584, 0.4639, 0.4466], ["Al", 0.3422, 0.0146, 0.7767], ["O", 0.2928, 0.3532, 0.8804], ["O", 0.1138, 0.2274, 0.6199], ["N", 0.5858, 0.6687, 0.4094], ["O", 0.0808, 0.8286, 0.7896], ["O", 0.7382, 0.7963, 0.6218], ["N", 0.2758, 0.1458, 0.8001], ["O", 0.7694, 0.573, 0.8715], ["O", 0.2263, 0.1135, 0.8944], ["O", 0.4488, 0.2031, 0.5954], ["Sr", 0.2978, 0.7218, 0.9367], ["Al", 0.5139, 0.0611, 0.5965], ["Sr", 0.4224, 0.1905, 0.8525], ["O", 0.7664, 0.6144, 0.6779], ["O", 0.3104, 0.8438, 0.5056], ["O", 0.2448, 0.6634, 0.6163], ["O", 0.7258, 0.1673, 0.7803], ["Sr", 0.3113, 0.694, 0.5516], ["N", 0.4337, 0.938, 0.5704], ["Al", 0.6815, 0.2552, 0.8224], ["O", 0.0192, 0.2969, 0.9545], ["O", 0.901, 0.0715, 0.6005], ["O", 0.8689, 0.1719, 0.5044], ["O", 0.9072, 0.6034, 0.6114], ["Al", 0.3411, 0.9774, 0.528], ["O", 0.0065, 0.5252, 0.4437], ["O", 0.2836, 0.947, 0.9536], ["Al", 0.9935, 0.1413, 0.6322], ["O", 0.3164, 0.4743, 0.9705], ["O", 0.577, 0.5614, 0.9802], ["Sr", 0.0282, 0.9795, 0.9254], ["O", 0.9834, 0.9726, 0.4383], ["O", 0.8645, 0.3694, 0.4116], ["O", 0.9997, 0.5187, 0.703], ["Sr", 0.7268, 0.2058, 0.6997], ["Al", 0.839, 0.7022, 0.6438], ["O", 0.5004, 0.5991, 0.522], ["O", 0.5331, 0.2712, 0.6894], ["O", 0.1345, 0.6236, 0.9858], ["N", 0.2249, 0.6894, 0.7359], ["O", 0.2396, 0.2368, 0.7216], ["Al", 0.5556, 0.4958, 0.4865], ["O", 0.9713, 0.5838, 0.8287]]}, "structure_after_r2scan": {"lattice_angstrom": [[11.361, 0.0, 0.0], [0.0, 11.361, 0.0], [0.0, 0.0, 36.012]], "sites_fractional": [["Ge", 0.0238, 0.0243, 0.3963], ["Ge", 0.2414, 0.2428, 0.4049], ["Ge", 0.9712, 0.4741, 0.3989], ["Ge", 0.2637, 0.7634, 0.3918], ["Ge", 0.4853, 0.9816, 0.3893], ["Ge", 0.7526, 0.2645, 0.3929], ["Ge", 0.5038, 0.5223, 0.405], ["Ge", 0.7055, 0.7232, 0.3865], ["Ge", 0.1262, 0.3703, 0.3595], ["Ge", 0.3661, 0.1341, 0.3571], ["Ge", 0.1229, 0.8791, 0.3548], ["Ge", 0.3751, 0.6192, 0.3551], ["Ge", 0.6131, 0.385, 0.3571], ["Ge", 0.8759, 0.1273, 0.3559], ["Ge", 0.622, 0.8791, 0.3493], ["Ge", 0.8714, 0.6172, 0.3568], ["Ge", 0.0018, 0.2529, 0.3167], ["Ge", 0.2517, 0.002, 0.316], ["Ge", 0.9963, 0.7489, 0.3171], ["Ge", 0.2452, 0.4961, 0.3168], ["Ge", 0.4979, 0.2508, 0.3168], ["Ge", 0.7551, 0.004, 0.3148], ["Ge", 0.4958, 0.7443, 0.3144], ["Ge", 0.745, 0.4976, 0.316], ["Ge", 0.125, 0.125, 0.276], ["Ge", 0.375, 0.375, 0.276], ["Ge", 0.125, 0.625, 0.276], ["Ge", 0.375, 0.875, 0.276], ["Ge", 0.625, 0.125, 0.276], ["Ge", 0.875, 0.375, 0.276], ["Ge", 0.625, 0.625, 0.276], ["Ge", 0.875, 0.875, 0.276], ["Ge", 0.0, 0.0, 0.2366], ["Ge", 0.25, 0.25, 0.2366], ["Ge", 0.0, 0.5, 0.2366], ["Ge", 0.25, 0.75, 0.2366], ["Ge", 0.5, 0.0, 0.2366], ["Ge", 0.75, 0.25, 0.2366], ["Ge", 0.5, 0.5, 0.2366], ["Ge", 0.75, 0.75, 0.2366], ["Ge", 0.125, 0.375, 0.1972], ["Ge", 0.375, 0.125, 0.1972], ["Ge", 0.125, 0.875, 0.1972], ["Ge", 0.375, 0.625, 0.1972], ["Ge", 0.625, 0.375, 0.1972], ["Ge", 0.875, 0.125, 0.1972], ["Ge", 0.625, 0.875, 0.1972], ["Ge", 0.875, 0.625, 0.1972], ["Ge", 0.0, 0.25, 0.1577], ["Ge", 0.25, 0.0, 0.1577], ["Ge", 0.0, 0.75, 0.1577], ["Ge", 0.25, 0.5, 0.1577], ["Ge", 0.5, 0.25, 0.1577], ["Ge", 0.75, 0.0, 0.1577], ["Ge", 0.5, 0.75, 0.1577], ["Ge", 0.75, 0.5, 0.1577], ["Ge", 0.125, 0.125, 0.1183], ["Ge", 0.375, 0.375, 0.1183], ["Ge", 0.125, 0.625, 0.1183], ["Ge", 0.375, 0.875, 0.1183], ["Ge", 0.625, 0.125, 0.1183], ["Ge", 0.875, 0.375, 0.1183], ["Ge", 0.625, 0.625, 0.1183], ["Ge", 0.875, 0.875, 0.1183], ["Ge", 0.9991, 0.9992, 0.0778], ["Ge", 0.2577, 0.2447, 0.0785], ["Ge", 0.9957, 0.4984, 0.0786], ["Ge", 0.246, 0.7572, 0.0796], ["Ge", 0.5032, 0.994, 0.076], ["Ge", 0.754, 0.2497, 0.0797], ["Ge", 0.5012, 0.4987, 0.0786], ["Ge", 0.7534, 0.7504, 0.079], ["Ge", 0.1272, 0.3708, 0.042], ["Ge", 0.3834, 0.1244, 0.0353], ["Ge", 0.1181, 0.8709, 0.0369], ["Ge", 0.3789, 0.6389, 0.0426], ["Ge", 0.6245, 0.3638, 0.0403], ["Ge", 0.8785, 0.1307, 0.0386], ["Ge", 0.6393, 0.8709, 0.0356], ["Ge", 0.8645, 0.6193, 0.0383], ["Ge", 0.0273, 0.2341, 0.9996], ["Ge", 0.2363, 0.0083, 0.999], ["Ge", 0.0056, 0.724, 0.998], ["Ge", 0.234, 0.5257, 0.0098], ["Ge", 0.5261, 0.2367, 0.9948], ["Ge", 0.7455, 0.0258, 0.9968], ["Ge", 0.5244, 0.7244, 0.9974], ["Ge", 0.7238, 0.5013, 0.9985], ["O", 0.9173, 0.7839, 0.6693], ["O", 0.2868, 0.4562, 0.5767], ["O", 0.6984, 0.4066, 0.599], ["O", 0.182, 0.8646, 0.8904], ["Sr", 0.9033, 0.2793, 0.7715], ["N", 0.4853, 0.3114, 0.9541], ["O", 0.1218, 0.1355, 0.4142], ["O", 0.7935, 0.4915, 0.9565], ["O", 0.7842, 0.3662, 0.8225], ["O", 0.6076, 0.8179, 0.5177], ["O", 0.1833, 0.5779, 0.9031], ["Sr", 0.43, 0.2745, 0.7537], ["Sr", 0.7871, 0.9861, 0.4695], ["O", 0.6294, 0.0388, 0.5633], ["N", 0.9283, 0.1273, 0.6772], ["Sr", 0.5011, 0.3918, 0.5715], ["O", 0.3105, 0.8536, 0.8005], ["Sr", 0.5035, 0.7871, 0.6256], ["Sr", 0.2315, 0.2162, 0.5654], ["Sr", 0.4516, 0.8117, 0.4626], ["N", 0.6653, 0.1548, 0.8665], ["O", 0.5445, 0.3241, 0.8136], ["O", 0.2103, 0.4598, 0.6557], ["Sr", 0.3916, 0.6238, 0.7824], ["Sr", 0.604, 0.997, 0.9159], ["Sr", 0.4625, 0.9789, 0.7014], ["O", 0.5574, 0.9942, 0.4317], ["Al", 0.2034, 0.8158, 0.7634], ["Sr", 0.0702, 0.4547, 0.5622], ["Sr", 0.6525, 0.4716, 0.7707], ["O", 0.9648, 0.08, 0.8741], ["O", 0.1987, 0.0509, 0.5243], ["Sr", 0.7655, 0.96, 0.6528], ["Al", 0.6265, 0.662, 0.522], ["O", 0.6228, 0.1154, 0.9808], ["O", 0.5767, 0.3457, 0.506], ["Sr", 0.6305, 0.4273, 0.6639], ["Sr", 0.1194, 0.279, 0.8513], ["O", 0.8192, 0.6076, 0.7551], ["O", 0.5876, 0.6453, 0.8083], ["Sr", 0.1459, 0.6972, 0.8471], ["Al", 0.8702, 0.4692, 0.8512], ["O", 0.8113, 0.0033, 0.9536], ["O", 0.7317, 0.6389, 0.5556], ["O", 0.3314, 0.5771, 0.8422], ["O", 0.6832, 0.9864, 0.7198], ["O", 0.4228, 0.9677, 0.8842], ["Sr", 0.5213, 0.8534, 0.8306], ["O", 0.7031, 0.8479, 0.8764], ["Sr", 0.3775, 0.6046, 0.694], ["O", 0.8671, 0.4384, 0.5425], ["Sr", 0.2007, 0.4941, 0.4715], ["O", 0.1426, 0.3292, 0.5125], ["O", 0.6924, 0.2147, 0.4342], ["Sr", 0.564, 0.4993, 0.8569], ["Sr", 0.8372, 0.2282, 0.9084], ["Al", 0.7931, 0.5137, 0.5792], ["Sr", 0.7355, 0.7007, 0.9218], ["N", 0.4886, 0.0255, 0.7725], ["Sr", 0.8055, 0.8603, 0.5641], ["Al", 0.3057, 0.5054, 0.8841], ["O", 0.1011, 0.3423, 0.784], ["O", 0.2426, 0.9506, 0.7395], ["Al", 0.6476, 0.0157, 0.7674], ["O", 0.5082, 0.7838, 0.9537], ["Sr", 0.8952, 0.6206, 0.4997], ["Sr", 0.2592, 0.2637, 0.9404], ["O", 0.1265, 0.1157, 0.9832], ["O", 0.7792, 0.3856, 0.7211], ["Sr", 0.096, 0.6525, 0.6692], ["Sr", 0.1005, 0.8211, 0.4831], ["Al", 0.3054, 0.5125, 0.6215], ["O", 0.4461, 0.4655, 0.6373], ["Sr", 0.7923, 0.7088, 0.8175], ["Sr", 0.0704, 0.3248, 0.6813], ["O", 0.1108, 0.6212, 0.5189], ["O", 0.4726, 0.4847, 0.7388], ["Al", 0.2827, 0.9774, 0.9028], ["Sr", 0.0257, 0.9817, 0.7199], ["Sr", 0.1121, 0.9968, 0.8282], ["Sr", 0.0022, 0.5074, 0.9316], ["O", 0.9527, 0.3794, 0.8809], ["O", 0.9535, 0.7507, 0.9531], ["Al", 0.4622, 0.4697, 0.9542], ["Sr", 0.7777, 0.2054, 0.5634], ["O", 0.4529, 0.0128, 0.5015], ["Sr", 0.0529, 0.5617, 0.7674], ["Al", 0.5378, 0.9445, 0.537], ["Sr", 0.4995, 0.1904, 0.464], ["Al", 0.8427, 0.527, 0.7136], ["O", 0.2294, 0.7111, 0.4354], ["O", 0.7057, 0.8923, 0.7907], ["O", 0.6742, 0.5717, 0.4836], ["O", 0.5455, 0.9996, 0.6394], ["O", 0.4378, 0.5414, 0.9118], ["Sr", 0.7892, 0.3497, 0.4819], ["Sr", 0.6896, 0.7651, 0.7255], ["Al", 0.1645, 0.2069, 0.7662], ["O", 0.5045, 0.7739, 0.6932], ["Sr", 0.3601, 0.2717, 0.6595], ["O", 0.8909, 0.8302, 0.5043], ["Sr", 0.0613, 0.1561, 0.4865], ["O", 0.0343, 0.1146, 0.7705], ["Sr", 0.7989, 0.005, 0.8408], ["O", 0.3686, 0.8797, 0.4025], ["N", 0.4448, 0.4642, 0.4465], ["Al", 0.333, 0.002, 0.7787], ["O", 0.2948, 0.3533, 0.8817], ["O", 0.0764, 0.2274, 0.6131], ["N", 0.5803, 0.6657, 0.4078], ["O", 0.0704, 0.8201, 0.7901], ["O", 0.7192, 0.7793, 0.6232], ["N", 0.2672, 0.136, 0.8005], ["O", 0.7646, 0.5612, 0.8733], ["O", 0.2247, 0.1155, 0.8944], ["O", 0.43, 0.195, 0.5968], ["Sr", 0.2913, 0.7232, 0.9369], ["Al", 0.4964, 0.0538, 0.5966], ["Sr", 0.4179, 0.1799, 0.8534], ["O", 0.7549, 0.5976, 0.6795], ["O", 0.2955, 0.8269, 0.5067], ["O", 0.3004, 0.6675, 0.6235], ["O", 0.7201, 0.1526, 0.7834], ["Sr", 0.2962, 0.6772, 0.5527], ["N", 0.4145, 0.9328, 0.571], ["Al", 0.6743, 0.2441, 0.8242], ["O", 0.0089, 0.2981, 0.9563], ["O", 0.8788, 0.0524, 0.5994], ["O", 0.8504, 0.1587, 0.5028], ["O", 0.8908, 0.5862, 0.6116], ["Al", 0.322, 0.9623, 0.5283], ["O", 0.0025, 0.5242, 0.4432], ["O", 0.2718, 0.9496, 0.9547], ["Al", 0.9704, 0.13, 0.6292], ["O", 0.3133, 0.4798, 0.9706], ["O", 0.5736, 0.5675, 0.9819], ["Sr", 0.0197, 0.9697, 0.9276], ["O", 0.9767, 0.968, 0.4385], ["O", 0.8616, 0.3654, 0.4117], ["O", 0.9913, 0.5079, 0.7054], ["Sr", 0.7277, 0.1872, 0.7051], ["Al", 0.8236, 0.6859, 0.6441], ["O", 0.4876, 0.5851, 0.5238], ["O", 0.5302, 0.2421, 0.6943], ["O", 0.1285, 0.6227, 0.9864], ["N", 0.2167, 0.6797, 0.7373], ["O", 0.2288, 0.2341, 0.7215], ["Al", 0.5414, 0.4849, 0.4872], ["O", 0.966, 0.572, 0.8301]]}, "definitions": "The barrier for holes is the channel's valence edge less the insulator's, and that for electrons is the insulator's conduction edge less the channel's. By our own rule, the glass's valence edge passes over one filled level for every 20 anions, which in oxides usually puts it 0.2 to 0.7 eV under the highest, and with nitrogen can put it further. Its conduction edge passes over up to as many empty levels that are spread over fewer than ten atoms.", "run_times": ["r²SCAN and HSE06 on the channel's crystal in our DFT code (8 atoms): 44 s on 16 vCPUs (Intel Xeon).", "melt, quench and vibrations of the glass with PET-MAD, 6 runs (111 atoms): 1,860 to 1,926 s each on 4 vCPUs (AMD EPYC).", "r²SCAN relaxation of the glass in our DFT code, 6 runs (111 atoms): 168 to 1,199 s each on 16 vCPUs (Intel Xeon).", "levels of the glass in our DFT code, once with HSE06 and twice with dielectric-dependent PBE0, 6 runs (111 atoms): 402 to 811 s each on 16 vCPUs (Intel Xeon).", "melt and quench of the insulator on the channel with PET-MAD, 10 runs (237 atoms): 472 to 1,606 s each on 16 vCPUs (AMD EPYC, Intel Xeon).", "r²SCAN relaxation of the stack in our DFT code, 10 runs (237 atoms): 484 to 1,150 s each on 16 vCPUs (AMD EPYC, Intel Xeon)."]}